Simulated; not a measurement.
{"formula": "Ca2N", "space_group": "R-3m", "property": "shifts of the vibrations at Γ with pressure", "method": {"name": "harmonic modes at Γ, from force constants by displacements in r²SCAN+rVV10, in cells with 2% less and more volume, with the shape and atoms relaxed", "program": "The DFT code, with our own scripts for the modes and their slopes", "known_error": "In our only test on a metal, Sb, the slope was nearly twice the measured one, while in 14 insulators without moments, half of 62 measured slopes, all under 10 cm⁻¹ per GPa, were met within 0.4."}, "notes": ["A Grüneisen parameter is −d ln ν/d ln V, and a slope is that times the frequency over the bulk modulus, both at zero pressure and 0 K.", "In our tests on 20 non-magnetic metals in r²SCAN, 1.5 times the k-points along each axis changed the highest line's Grüneisen parameter by 3% or less in 18, and by 10 and 14% in the other two.", "In our tests, two codes' Grüneisen parameters differed by up to 0.15 for lines above 170 cm⁻¹, and mostly by up to 0.4 for those from 90 to 150, and none under 90 was compared.", "The k-points can move a metal's low modes far: in our tests a denser mesh raised one by half in one metal, and made a large imaginary one real in another."], "caution": "Some of these results are doubtful; see the notes after them.", "values": {"highest_mode_slope_cm-1_per_GPa": 9.4, "highest_mode_gruneisen_parameter": 0.77, "least_gruneisen_parameter_of_modes_from_50_cm-1": 0.6, "modes": [{"frequency_cm-1": 175, "symmetry": "Eg", "allowed_in": "Raman", "gruneisen_parameter": 0.72, "slope_cm-1_per_GPa": 3.6, "kinetic_energy_and_motion": "Ca 100%"}, {"frequency_cm-1": 309, "symmetry": "A1g", "allowed_in": "Raman", "gruneisen_parameter": 0.6, "slope_cm-1_per_GPa": 5.3, "kinetic_energy_and_motion": "Ca 100%"}, {"frequency_cm-1": 331, "symmetry": "Eu", "allowed_in": "infrared", "gruneisen_parameter": 0.97, "slope_cm-1_per_GPa": 9.2, "kinetic_energy_and_motion": "N 85%; stretches Ca–N"}, {"frequency_cm-1": 423, "symmetry": "A2u", "allowed_in": "infrared", "gruneisen_parameter": 0.77, "slope_cm-1_per_GPa": 9.4, "kinetic_energy_and_motion": "N 85%; stretches Ca–N"}], "bulk_modulus_GPa": 35, "percent_change_of_axes_for_1_percent_of_volume": {"a": 0.23, "c": 0.54}}, "measured": ["Measured: bulk modulus 45 GPa (synchrotron powder XRD in a diamond-anvil cell at room temperature)."], "structure": {"cell": {"a": 3.58, "c": 19.207}, "sites": [["Ca", "6c", 0, 0, 0.2685], ["N", "3a", 0, 0, 0]], "relaxed_in": "r²SCAN+rVV10", "starting_structure": "a measured one from the Crystallography Open Database"}, "ground_state": {"method": "r²SCAN+rVV10", "program": "dft", "energy_above_hull_meV_per_atom": 0, "magnetic_order": "none"}, "notes_on_the_results": {"notes": ["If it's really a metal, free electrons largely hide the infrared lines.", "A separate calculation of its harmonic spectrum, by frozen waves, found no imaginary mode at its own wavevectors."]}, "run_times": {"this_property": ["r²SCAN+rVV10 relaxation in a fixed cell, 3 runs (3 atoms, 3,200 k-points): from 5 s (1 step) to 12 s (3 steps) on 16 vCPUs, summing to 28 s.", "r²SCAN+rVV10 relaxation in a fixed cell, 2 runs (3 atoms, 3,200 k-points, 1 step): 6 to 9 s each on 16 vCPUs (AMD EPYC).", "r²SCAN+rVV10 finite-difference Γ-point phonons with their ground state, 3 runs (3 atoms, 2,916 k-points): 56 to 68 s each on 16 vCPUs (AMD EPYC), summing to 3.1 min.", "Together these used 61 vCPU-minutes."]}}